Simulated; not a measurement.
{"formula": "Ca2MnNpO6", "space_group": "R-3", "property": "magnetic ground state among collinear orders", "method": {"name": "r²SCAN+U (U = 1.7 eV on Mn and 1 eV on Np)", "program": "dft", "known_error": "On oxides and halides with a U in our tests, it told rightly whether a magnet has a net moment or is an antiferromagnet in 158 of 184, missed measured ordered moments by 0.3 μB on average, and gave an order to 10 of 11 that really have none."}, "notes": ["The moments are spins alone, and a site's is that within a sphere whose radius is about 0.4 of its atom's shortest bond.", "The values with spin–orbit coupling rest on a further run, with no atom moved and the spins started along c. All the others leave it out. A small change in an actinide's spin doesn't show that the coupling matters little.", "The moments on neptunium are the spins alone, without the orbital moment, which opposes the spin and is usually as large or larger. The real moments on neptunium, and their order, may be quite different, or they may vanish.", "In our tests on oxides, the gap in r²SCAN with a U missed measured ones by 0.5 eV on average, and was about as often too wide as too narrow."], "caution": "Some of these results are doubtful; see the notes after them.", "structure": {"cell": {"a": 5.735, "c": 13.953}, "sites": [["Ca", "6c", 0, 0, 0.2293], ["Mn", "3a", 0, 0, 0], ["Np", "3b", 0, 0, 0.5], ["O", "18f", 0.0039, 0.4045, 0.7546]], "relaxed_in": "r²SCAN+U (U = 1.7 eV on Mn and 1 eV on Np)", "starting_structure": "a calculated one from the Alexandria database"}, "values": {"magnetic_order": "ferromagnetic", "kind_of_order_is_decided_in_this_method": true, "net_moment_μB_per_formula_unit": 6.0, "magnetisation_T": 0.53, "site_moments_μB": {"Mn": 4.05, "Np": 1.4, "O": -0.05}, "with_spin_orbit": {"sizes_of_spin_moments_μB": {"Mn": 4.05, "Np": 1.28}, "net_spin_moment_μB_per_formula_unit": 5.92}, "without_it_on_the_same_k_points": {"sizes_of_spin_moments_μB": {"Mn": 4.05, "Np": 1.4}, "net_spin_moment_μB_per_formula_unit": 6.0}, "list_of_orders": [{"order": "parallel spins", "energy_meV_per_magnetic_atom": 0}, {"order": "spins opposed in 1/4 of the Mn–Np pairs at 4.05 Å and 1/6 of the Mn–Mn pairs at 5.71 Å", "energy_meV_per_magnetic_atom": 34}, {"order": "spins opposed in 1/3 of the Mn–Np pairs at 4.05 Å and 2/3 of the Mn–Mn pairs at 5.71 Å", "energy_meV_per_magnetic_atom": 38}, {"order": "Mn opposed to Np (spins opposed in all of the Mn–Np pairs at 4.05 Å and none of the Mn–Mn pairs at 5.71 Å) (0.7 μB on Np)", "energy_meV_per_magnetic_atom": 119}]}, "ground_state": {"method": "r²SCAN+U", "program": "dft", "energy_above_hull_meV_per_atom": 82}, "notes_on_the_results": {"notes": ["By their coarse meshes of k-points, the list's energies can be several meV off.", "The pairs that O bridges at over 140° are Mn–O–Np at 4.05 Å (149°).", "This is the lowest state found from eight collinear starts. The list's distances and energies, per Mn or Np atom, are from rougher runs with fewer k-points, on the structure relaxed from parallel spins. With the two compared states relaxed and with the full k-points, the best other state of short period (spins opposed in 1/3 of the Mn–Np pairs at 4.05 Å and 2/3 of Mn–Mn at 5.71 Å) lies 36 meV per Mn or Np atom higher. An order that turns over less often, as with two layers up and two down, or unevenly, as with one spin in four, lies closer to parallel spins, at +31 meV per Mn or Np atom with the full k-points, but isn't counted as the best other state. The list leaves out further states, from +68 up.", "The electrons with a U may settle in several states, and this is the lowest that a search found in this cell."]}}